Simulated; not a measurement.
{"formula": "Rb2CuI2Cl2", "space_group": "Cmce", "property": "orbital make-up of the electronic states", "method": {"name": "r²SCAN+U+rVV10 (U = 3 eV on Cu), with Löwdin's projections of the states", "program": "our DFT code", "known_error": "In our tests on eleven compounds of Cr to Ni, VASP's U, which acts on other orbitals than our DFT code's, gave the d states 1 to 9 points more of the valence edge, in one made the lowest empty state another band's, and moved the d states' centre up by up to 0.4 eV and the anion's p down by up to 0.6 in the five where those were compared, while another choice of orbitals often changes a share by 10 to 60% of itself."}, "notes": ["Our DFT code projects the states on free atoms' orbitals, made orthogonal by Löwdin's method, and our own script averages over energy, so counts and shares are approximate.", "A shell's centre is the mean energy of the middle 80% of its filled states, over all its element's atoms, and its marks are the means around their 10% and 90% points. Its count includes its share of the bonds, so a formally empty shell has one too.", "Energies are from the valence-band top, and states are counted down to −12 eV, or −17 for Rb 4p, I 5p and Cl 3p. A shell may have gaps between its marks, so its centre is a mean and needn't be a level. Weight in a distant band can pull a mark far out, and the centre too.", "The U lowers the filled states of the shell that it acts on and raises the empty ones, so these figures depend on its size.", "The shares of the highest filled and the lowest empty state are means over any states that are degenerate with them. Those within 0.3 eV can differ, since a flatter band nearby can outweigh that state.", "The rest of the states lies in shells that aren't named, such as most elements' outer s, or in no orbital, as between the atoms. Most metals' empty p shells aren't projected on, so their neighbours' counts and shares take in part of that weight.", "These states are calculated without spin–orbit coupling, which would split I 5p and Rb 4p.", "The remaining notes are on the crystal's structure and ground state.", "In our tests on five chlorides and bromides, the gap in r²SCAN with a U was up to 1.5 eV too narrow.", "With spin–orbit coupling a gap in r²SCAN+U+rVV10 is usually too narrow, so it needn't be nearer the real one than the gap without.", "r²SCAN+U+rVV10 can choose the wrong magnetic order, or give one to a crystal that really has none."], "caution": "The crystal's structure or ground state is in some doubt; see the notes after the results.", "values": {"filled_shells": {"Rb 4p": {"electrons_per_atom": 6.0, "centre_eV": -9.45, "lower_mark_eV": -9.5, "upper_mark_eV": -9.4}, "Cu 3d": {"electrons_per_atom": 9.5, "centre_eV": -3.27, "lower_mark_eV": -4.4, "upper_mark_eV": -1.7}, "I 5p": {"electrons_per_atom": 5.5, "centre_eV": -0.85, "lower_mark_eV": -2.6, "upper_mark_eV": -0.2}, "Cl 3p": {"electrons_per_atom": 5.6, "centre_eV": -2.33, "lower_mark_eV": -4.2, "upper_mark_eV": -0.8}}, "shares_within_0.3_eV_of_the_valence_band_top_percent": {"I 5p": 73, "Cl 3p": 20, "Cu 3d": 5, "the rest": 2}, "shares_within_0.3_eV_of_the_conduction_band_bottom_percent": {"Cu 3d": 40, "I 5p": 37, "Cl 3p": 19, "the rest": 4}, "shares_of_the_highest_filled_state_percent": {"I 5p": 65, "Cl 3p": 23, "Cu 3d": 11, "the rest": 1}, "shares_of_the_lowest_empty_state_percent": {"I 5p": 40, "Cu 3d": 39, "Cl 3p": 17, "the rest": 4}}, "structure": {"cell": {"a": 17.135, "b": 7.325, "c": 7.326}, "sites": [["Rb", "8d", 0.3756, 0, 0], ["Cu", "4a", 0, 0, 0], ["I", "8d", 0.1601, 0, 0], ["Cl", "8f", 0, 0.2171, 0.2172]], "relaxed_in": "r²SCAN+U+rVV10 (U = 3 eV on Cu)", "starting_structure": "a calculated one, made by putting other elements into a structure from the Materials Project or the Crystallography Open Database and relaxing it with the learned potential PET-OMat"}, "ground_state": {"method": "r²SCAN+U+rVV10", "program": "our DFT code", "energy_above_hull_meV_per_atom": 21, "magnetic_order": "antiferromagnetic"}, "notes_on_the_results": {"notes": ["The highest energy at which Rb 4p holds most of the states is −9.30 eV, and the next band begins 3.90 eV above that.", "The remaining notes are on the crystal's structure and ground state.", "The electrons with a U may settle in several states, and this is the lowest that a search found in this cell.", "The ground state's band edges weren't searched for again with spin–orbit coupling, so its gap with that may be too wide."]}, "run_times": {"this_property": ["Our DFT code, r²SCAN+U+rVV10 single point with density of states (28 atoms, 48 k-points, 256-point k-mesh for the density of states, spin-polarised): 5.1 min on 16 vCPUs (Intel Xeon)."]}}